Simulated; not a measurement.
{"formula": "ZrRhSn", "space_group": "P-62c", "property": "surface energy and work function", "of": {"face": "(1 1 -2 2)", "terminations": ["half a plane of Rh, with Rh at 1.11 Å and Sn at 1.21 Å beneath it as cut", "half a plane of Rh, with ZrRh at 0.38 Å beneath it as cut"]}, "method": {"name": "r²SCAN on a slab", "program": "dft", "known_error": "In our r²SCAN tests, work functions were 0.2 eV too low on average and up to 0.7 (37 faces of 16 crystals), and five elements' mean surface energies within 21% of measurement; compounds' are untested."}, "notes": ["The surface stress is rough: in our test on one face of a metal, it went from 0.8 to 1.9 N/m with the mesh and the thickness.", "The cut leaves half of one plane on each side, and a face that ends in a whole plane can have very different values.", "The slab's two sides differ, so its energy and stress are their means, and any pair of numbers is in the order of the terminations.", "The slab is bare and stoichiometric. A learned potential (PET-OMat) chose its cut and starting positions, from which r²SCAN relaxed it, with its middle held. A reconstruction may have been missed, and no other thickness was tried.", "The values leave out spin–orbit coupling."], "values": {"mean_surface_energy_J_per_m2": 1.49, "work_function_eV": [4.41, 3.97], "mean_tensile_surface_stress_averaged_over_directions_N_per_m": 2.0, "outer_atoms_move_out_from_slab_middle_A": [{"Rh": -0.38}, {"Rh": -0.41}]}, "structure": {"cell": {"a": 7.352, "c": 7.299}, "sites": [["Zr", "6h", 0.0162, 0.4056, 0.25], ["Rh", "2b", 0, 0, 0.25], ["Rh", "4f", "1/3", "2/3", 0.5355], ["Sn", "6g", 0.7306, 0, 0]], "relaxed_in": "r²SCAN", "starting_structure": "a calculated one from the Materials Project", "slab": {"atoms": 72, "thickness_A": 10.4, "surface_cell": {"a": 10.36, "b": 12.73, "gamma": 90.0}}}, "ground_state": {"method": "r²SCAN", "program": "dft", "energy_above_hull_meV_per_atom": 0, "magnetic_order": "none"}, "notes_on_the_results": {"notes": ["The cut breaks 13.6 Zr–Sn (3.06 to 3.22 Å), 12.1 Zr–Rh (2.82 to 3.00 Å), 8.3 Rh–Sn (2.69 to 2.73 Å), 7.6 Zr–Zr (3.66 to 3.73 Å) and 0.8 Rh–Rh (3.13 Å) bonds per nm², for the two new faces together.", "Another cut of this face gives 1.42 J/m², as the mean of its two sides."]}, "run_times": {"this_property": ["The learned potential PET-OMat, first guess at the structure, which DFT may not use (18 atoms): 12 s on 4 vCPUs (Intel Xeon).", "The learned potential PET-OMat, screening and relaxations of candidate slabs, 3 runs (at most 112 atoms): from 58 s (1 face) to 3.7 min (12 faces) on 16 vCPUs (AMD EPYC), summing to 5.8 min.", "r²SCAN relaxation in a fixed cell, 2 runs (72 atoms, 12 k-points, cell with vacuum, 6 steps): 1.9 to 3.2 min each on 16 vCPUs (AMD EPYC).", "r²SCAN single point, 2 runs: 8 s (18 atoms, 780 k-points) and 8 s (72 atoms, 30 k-points, cell with vacuum) on one H100 GPU.", "r²SCAN single point (72 atoms, 30 k-points, cell with vacuum): 5.4 min on 16 vCPUs (Intel Xeon).", "r²SCAN single point (18 atoms, 704 k-points): 5.9 min on 4 vCPUs (Intel Xeon 6975P-C).", "r²SCAN relaxation in a fixed cell, 3 runs (cell with vacuum): from 89 s (36 atoms, 25 k-points, 7 steps) to 7.2 min (72 atoms, 15 k-points, 7 steps) on 16 vCPUs (Intel Xeon), summing to 10 min.", "r²SCAN single point, 5 runs: from 14 s (18 atoms, 576 k-points) to 3.0 min (72 atoms, 40 k-points, cell with vacuum) on 16 vCPUs, summing to 7.0 min.", "Together these used 9.4 vCPU-hours and 16 s of an H100.", "These runs were for 5 cuts of its faces together."]}}